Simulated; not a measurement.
{"formula": "BaSn3", "space_group": "P6_3/mmc", "property": "shifts of the vibrations at Γ with pressure", "method": {"name": "harmonic modes at Γ, from force constants by perturbation theory in r²SCAN, in cells with 2% less and more volume, with the shape and atoms relaxed", "program": "The DFT code, with our own scripts for the modes and their slopes", "known_error": "In our only test on a metal, Sb, the slope was nearly twice the measured one, while in 14 insulators without moments, half of 62 measured slopes, all under 10 cm⁻¹ per GPa, were met within 0.4."}, "notes": ["A Grüneisen parameter is −d ln ν/d ln V, and a slope is that times the frequency over the bulk modulus, both at zero pressure and 0 K.", "In our tests, two codes' Grüneisen parameters differed by up to 0.15 for lines above 170 cm⁻¹, and mostly by up to 0.4 for those from 90 to 150, and none under 90 was compared. For a line near 90 cm⁻¹ that pressure softens fast, they were −5.9 and −4.4.", "In our tests on 20 non-magnetic metals in r²SCAN, 1.5 times the k-points along each axis changed the highest line's Grüneisen parameter by 3% or less in 18, and by 10 and 14% in the other two.", "The k-points can move a metal's low modes far: in our tests a denser mesh raised one by half in one metal, and made a large imaginary one real in another.", "The values leave out spin–orbit coupling.", "The remaining notes are on the crystal's structure and ground state.", "r²SCAN puts grey tin, the reference for Sn, about 0.1 eV per atom too far below white tin, the metal (against the real difference in Mehl et al., arXiv:2010.07168). So a metal's formation energy can be about 0.1 eV too high for each Sn atom, as our fit to measured intermetallics also finds, with a wide scatter. That changes its energy above the hull only where elemental Sn is a competing phase."], "caution": "Some of these results are doubtful; see the notes after them.", "values": {"highest_mode_slope_cm-1_per_GPa": 2.0, "highest_mode_gruneisen_parameter": 0.5, "least_gruneisen_parameter_of_modes_from_50_cm-1": 0.3, "modes": [{"frequency_cm-1": 52, "symmetry": "B1g", "allowed_in": "neither Raman nor infrared", "gruneisen_parameter": 1.4, "slope_cm-1_per_GPa": 2.1, "kinetic_energy_and_motion": "Ba 81%, Sn 19%"}, {"frequency_cm-1": 61, "symmetry": "A2g", "allowed_in": "neither Raman nor infrared", "gruneisen_parameter": 2.0, "slope_cm-1_per_GPa": 3.6, "kinetic_energy_and_motion": "Sn 100%"}, {"frequency_cm-1": 64, "symmetry": "E2g", "allowed_in": "Raman", "gruneisen_parameter": 0.7, "slope_cm-1_per_GPa": 1.4, "kinetic_energy_and_motion": "Ba 60%, Sn 40%"}, {"frequency_cm-1": 73, "symmetry": "A2u", "allowed_in": "infrared", "gruneisen_parameter": 2.8, "slope_cm-1_per_GPa": 6.0, "kinetic_energy_and_motion": "Ba 72%, Sn 28%"}, {"frequency_cm-1": 81, "symmetry": "E1g", "allowed_in": "Raman", "gruneisen_parameter": 1.2, "slope_cm-1_per_GPa": 2.9, "kinetic_energy_and_motion": "Sn 100%"}, {"frequency_cm-1": 85, "symmetry": "B1u", "allowed_in": "neither Raman nor infrared", "gruneisen_parameter": 1.3, "slope_cm-1_per_GPa": 3.3, "kinetic_energy_and_motion": "Sn 100%"}, {"frequency_cm-1": 86, "symmetry": "E2g", "allowed_in": "Raman", "gruneisen_parameter": 0.8, "slope_cm-1_per_GPa": 2.0, "kinetic_energy_and_motion": "Sn 89%"}, {"frequency_cm-1": 87, "symmetry": "E1u", "allowed_in": "infrared", "gruneisen_parameter": 2.0, "slope_cm-1_per_GPa": 5.2, "kinetic_energy_and_motion": "Ba 64%, Sn 36%"}, {"frequency_cm-1": 98, "symmetry": "B1g", "allowed_in": "neither Raman nor infrared", "gruneisen_parameter": 1.9, "slope_cm-1_per_GPa": 5.5, "kinetic_energy_and_motion": "Sn 81%, Ba 19%"}, {"frequency_cm-1": 101, "symmetry": "E2u", "allowed_in": "neither Raman nor infrared", "gruneisen_parameter": 1.5, "slope_cm-1_per_GPa": 4.4, "kinetic_energy_and_motion": "Sn 100%"}, {"frequency_cm-1": 113, "symmetry": "E1u", "allowed_in": "infrared", "gruneisen_parameter": 1.1, "slope_cm-1_per_GPa": 3.6, "kinetic_energy_and_motion": "Sn 92%"}, {"frequency_cm-1": 114, "symmetry": "E2g", "allowed_in": "Raman", "gruneisen_parameter": 1.8, "slope_cm-1_per_GPa": 6.1, "kinetic_energy_and_motion": "Sn 71%, Ba 29%"}, {"frequency_cm-1": 119, "symmetry": "B2u", "allowed_in": "neither Raman nor infrared", "gruneisen_parameter": 0.3, "slope_cm-1_per_GPa": 1.0, "kinetic_energy_and_motion": "Sn 100%"}, {"frequency_cm-1": 146, "symmetry": "A1g", "allowed_in": "Raman", "gruneisen_parameter": 0.5, "slope_cm-1_per_GPa": 2.0, "kinetic_energy_and_motion": "Sn 100%"}], "bulk_modulus_GPa": 34, "percent_change_of_axes_for_1_percent_of_volume": {"a": 0.38, "c": 0.23}}, "structure": {"cell": {"a": 7.424, "c": 5.415}, "sites": [["Ba", "2c", "1/3", "2/3", 0.25], ["Sn", "6h", 0.8617, 0.7234, 0.25]], "relaxed_in": "r²SCAN", "starting_structure": "a measured one from the Crystallography Open Database"}, "ground_state": {"method": "r²SCAN", "program": "dft", "energy_above_hull_meV_per_atom": 28, "magnetic_order": "none"}, "notes_on_the_results": {"notes": ["In frozen waves, with the same functional and other k-points, the mode nearest to the one at 146 cm⁻¹ lies at 132, so that frequency is doubtful.", "If it's really a metal, free electrons largely hide the infrared lines.", "A separate calculation of its harmonic spectrum, by frozen waves, found no imaginary mode at its own wavevectors.", "The remaining notes are on the crystal's structure and ground state.", "Learned potentials relaxed some other structures of this formula and put them higher, and DFT didn't calculate them, so one may still be lower."]}, "run_times": {"this_property": ["r²SCAN relaxation in a fixed cell, 7 runs (8 atoms, 441 k-points): from 7 s (1 step) to 11 s (3 steps) on 16 vCPUs (AMD EPYC), summing to 62 s.", "r²SCAN DFPT Γ-point phonons with their ground state, 3 runs (8 atoms, 441 k-points): 4.9 to 6.8 min each on 16 vCPUs (AMD EPYC), summing to 17 min.", "Together these used 4.8 vCPU-hours."]}}